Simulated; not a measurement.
{"material": "Ge/Al₀.₃₇₅Ga₀.₆₂₅As on Al₀.₃₇₅Ga₀.₆₂₅As(110)", "family": "junctions between semiconductors of different families", "design": {"substrate": "Al0.375Ga0.625As", "face": "110", "first": "Ge", "second": "Al0.375Ga0.625As"}, "junction": "Ge/Al₀.₃₇₅Ga₀.₆₂₅As on Al₀.₃₇₅Ga₀.₆₂₅As(110)", "substrate": "Al0.375Ga0.625As", "face": "110", "method": "VASP. Each layer is strained to the substrate's lattice and relaxed in r²SCAN+rVV10. Its band edges are HSE06's, plus the shift that spin–orbit coupling gives the valence edge in r²SCAN. A superlattice of the two, relaxed in r²SCAN, lines them up. An alloy's conduction edge is the centre of its lowest unfolded valley. Its valence edge comes from the centre of its cell's three top levels, split again by the standard three-band formula, with its parents' calculated splitting under this strain and the cell's own strength of spin–orbit coupling.", "check_against_measurements": {"summary": "Against 14 measured junctions between families, the barrier for holes missed by 0.38 eV on average and by up to 0.75. Ten have germanium or its tin alloy as one side, six of them from one laboratory, and all ten steps came out too large in size. Only two join a III–V to a II–VI, and both came out about 0.2 eV too small. The other two, with silicon and copper chloride, came out 0.6 eV too small, and silicon-rich layers were left out of these rules after that was seen. Ten were measured on (001), where the offset depends on the interface's make-up, and all were calculated on (110). Barriers for electrons missed by 0.34 on average, their changes were no better than predicting none, and the gaps weren't scored.", "properties": {"barrier for holes": {"bar": "missed, with values 0.38 eV off on average against a bar of 0.34, though its error in a change is 0.17 where predicting no change has 0.49", "least_change_taken_as_resolved": "0.65 eV"}}, "failed": {"barrier for electrons": "an error in a change of 0.34 eV, against a bar of 0.17 and 0.33 for predicting no change"}}, "limits": "The atoms are at rest and the interfaces abrupt. Each layer is taken as coherent and uniform, whether or not it could be grown so. This method's gaps are mostly too small, by up to about 0.3 eV in cubic III–V compounds, 0.5 in cubic II–VI ones and 0.9 in ZnO, so it can close a narrow gap that is really open. Real interfaces between families mix and dope each other, which is left out. Against the centre of the top levels in cells of 256 atoms, in r²SCAN without spin–orbit coupling, an alloy's valence edge was mostly within 0.04 eV, but up to 0.12 too low in alloys of very unlike anions, whose highest, partly localised level lay up to 0.18 above it. The small cell also mixes the valleys, so the conduction edge can lie 0.3 eV above the cell's lowest level, and is then uncertain by about 0.1.", "definition": "A barrier is the step in energy that a carrier meets in passing from the first layer into the second, as the mean of the superlattice's two interfaces. For electrons it is the second layer's conduction edge less the first's, and for holes the first layer's valence edge less the second's.", "barriers_eV": {"HSE06": {"electrons": 0.26, "holes": 0.855}, "HSE06 with spin–orbit coupling": {"electrons": 0.26, "holes": 0.845}}, "alignment_as_calculated": "of type I, with both carriers in the first layer, though its smaller barrier is near enough to zero for the method's error to change the type", "first_layer": {"material": "Ge", "cell": "four atoms", "unstrained_a_by_Vegards_law_A": 5.65, "mean_strain_in_plane_percent": 0.11, "strain_along_growth_axis_percent": 0.01, "mean_tensile_stress_in_plane_GPa": 0.1, "mean_bond_lengths_A": {"Ge–Ge": 2.448}, "band_gap_eV": {"HSE06": 0.794, "HSE06 with spin–orbit coupling": 0.7}, "HSE06_valleys_above_conduction_edge_eV": {"L": [-0.0, -0.0, 0.01, 0.01], "Γ": [0.08], "Δ": [0.25, 0.25, 0.26], "X": [0.45, 0.45, 0.45]}, "r2SCAN_splitting_of_top_two_valence_bands_eV": 0.004, "structure_before_relaxing": {"cell_A": [[3.999, 0.0, 0.0], [0.0, 5.656, 0.0], [0.0, 0.0, 3.993]], "symbols": ["Ge", "Ge", "Ge", "Ge"], "positions_A": [[0.0, 0.0, 0.998], [0.0, 1.414, 2.994], [2.0, 2.828, 2.994], [2.0, 4.242, 0.998]]}, "structure_after_relaxing": {"cell_A": [[3.999, 0.0, 0.0], [0.0, 5.656, 0.0], [0.0, 0.0, 3.995]], "symbols": ["Ge", "Ge", "Ge", "Ge"], "positions_A": [[-0.0, -0.0, 0.999], [0.0, 1.414, 2.997], [2.0, 2.828, 2.997], [2.0, 4.242, 0.999]]}}, "second_layer": {"material": "Al0.375Ga0.625As", "cell": "one special quasirandom structure of 32 atoms", "unstrained_a_by_Vegards_law_A": 5.656, "mean_strain_in_plane_percent": 0.0, "strain_along_growth_axis_percent": 0.03, "mean_tensile_stress_in_plane_GPa": -0.0, "mean_bond_lengths_A": {"Al–As": 2.449, "Ga–As": 2.45}, "band_gap_eV": {"HSE06": 1.909, "HSE06 with spin–orbit coupling": 1.805}, "HSE06_valleys_above_conduction_edge_eV": {"Γ": [0.0], "X": [0.15, 0.15, 0.14], "Δ": [0.19, 0.19, 0.18], "L": [0.21, 0.21, 0.21, 0.21]}, "splitting_of_top_two_valence_bands_from_its_parents_under_this_strain_eV": 0.0, "small_cells_own_highest_level_above_the_valence_edge_eV": 0.003, "structure_before_relaxing": {"cell_A": [[7.999, 0.0, 0.0], [0.0, 11.312, 0.0], [0.0, 0.0, 7.999]], "symbols": ["Al", "As", "Al", "As", "Ga", "As", "Al", "As", "Al", "As", "Ga", "As", "Al", "As", "Ga", "As", "Ga", "As", "Ga", "As", "Ga", "As", "Ga", "As", "Al", "As", "Ga", "As", "Ga", "As", "Ga", "As"], "positions_A": [[0.0, 0.0, 1.0], [0.0, 1.414, 3.0], [2.0, 2.828, 3.0], [2.0, 4.242, 1.0], [0.0, 0.0, 4.999], [0.0, 1.414, 6.999], [2.0, 2.828, 6.999], [2.0, 4.242, 4.999], [0.0, 5.656, 1.0], [0.0, 7.07, 3.0], [2.0, 8.484, 3.0], [2.0, 9.898, 1.0], [0.0, 5.656, 4.999], [0.0, 7.07, 6.999], [2.0, 8.484, 6.999], [2.0, 9.898, 4.999], [3.999, 0.0, 1.0], [3.999, 1.414, 3.0], [5.999, 2.828, 3.0], [5.999, 4.242, 1.0], [3.999, 0.0, 4.999], [3.999, 1.414, 6.999], [5.999, 2.828, 6.999], [5.999, 4.242, 4.999], [3.999, 5.656, 1.0], [3.999, 7.07, 3.0], [5.999, 8.484, 3.0], [5.999, 9.898, 1.0], [3.999, 5.656, 4.999], [3.999, 7.07, 6.999], [5.999, 8.484, 6.999], [5.999, 9.898, 4.999]]}, "structure_after_relaxing": {"cell_A": [[7.999, 0.0, 0.0], [0.0, 11.312, 0.0], [0.0, 0.0, 8.001]], "symbols": ["Al", "As", "Al", "As", "Ga", "As", "Al", "As", "Al", "As", "Ga", "As", "Al", "As", "Ga", "As", "Ga", "As", "Ga", "As", "Ga", "As", "Ga", "As", "Al", "As", "Ga", "As", "Ga", "As", "Ga", "As"], "positions_A": [[-0.004, -0.001, 1.0], [0.002, 1.413, 3.0], [2.0, 2.83, 3.002], [1.999, 4.242, 1.0], [-0.003, -0.001, 5.001], [0.002, 1.413, 7.001], [2.0, 2.83, 6.999], [1.999, 4.244, 5.001], [0.001, 5.659, 1.0], [-0.001, 7.071, 3.0], [2.001, 8.486, 3.002], [1.999, 9.9, 1.0], [0.002, 5.662, 5.001], [-0.001, 7.071, 7.001], [2.001, 8.486, 7.0], [2.0, 9.9, 5.001], [4.002, -0.005, 1.0], [3.997, 1.411, 3.0], [5.997, 2.823, 3.002], [5.999, 4.243, 1.0], [4.003, -0.002, 5.001], [3.997, 1.411, 7.001], [5.997, 2.824, 6.999], [6.001, 4.244, 5.001], [3.998, 5.654, 1.0], [4.001, 7.069, 2.999], [5.998, 8.486, 3.002], [5.999, 9.896, 1.0], [4.001, 5.659, 5.001], [4.001, 7.069, 7.002], [5.998, 8.486, 7.0], [5.999, 9.897, 5.001]]}}, "superlattice_before_relaxing": {"cell_A": [[7.999, 0.0, 0.0], [0.0, 11.312, 0.0], [0.0, 0.0, 31.984]], "symbols": ["Ge", "Ge", "Ge", "Ge", "Ge", "Ge", "Ge", "Ge", "Ge", "Ge", "Ge", "Ge", "Ge", "Ge", "Ge", "Ge", "Ge", "Ge", "Ge", "Ge", "Ge", "Ge", "Ge", "Ge", "Ge", "Ge", "Ge", "Ge", "Ge", "Ge", "Ge", "Ge", "Ge", "Ge", "Ge", "Ge", "Ge", "Ge", "Ge", "Ge", "Ge", "Ge", "Ge", "Ge", "Ge", "Ge", "Ge", "Ge", "Ge", "Ge", "Ge", "Ge", "Ge", "Ge", "Ge", "Ge", "Ge", "Ge", "Ge", "Ge", "Ge", "Ge", "Ge", "Ge", "Al", "As", "Al", "As", "Ga", "As", "Al", "As", "Al", "As", "Ga", "As", "Al", "As", "Ga", "As", "Ga", "As", "Ga", "As", "Ga", "As", "Ga", "As", "Al", "As", "Ga", "As", "Ga", "As", "Ga", "As", "Al", "As", "Al", "As", "Ga", "As", "Al", "As", "Al", "As", "Ga", "As", "Al", "As", "Ga", "As", "Ga", "As", "Ga", "As", "Ga", "As", "Ga", "As", "Al", "As", "Ga", "As", "Ga", "As", "Ga", "As"], "positions_A": [[0.0, 11.312, 0.999], [0.0, 1.414, 2.997], [2.0, 2.828, 2.997], [2.0, 4.242, 0.999], [0.0, 11.312, 4.994], [0.0, 1.414, 6.992], [2.0, 2.828, 6.992], [2.0, 4.242, 4.994], [0.0, 11.312, 8.99], [0.0, 1.414, 10.987], [2.0, 2.828, 10.987], [2.0, 4.242, 8.99], [0.0, 11.312, 12.985], [0.0, 1.414, 14.983], [2.0, 2.828, 14.983], [2.0, 4.242, 12.985], [0.0, 5.656, 0.999], [0.0, 7.07, 2.997], [2.0, 8.484, 2.997], [2.0, 9.898, 0.999], [0.0, 5.656, 4.994], [0.0, 7.07, 6.992], [2.0, 8.484, 6.992], [2.0, 9.898, 4.994], [0.0, 5.656, 8.99], [0.0, 7.07, 10.987], [2.0, 8.484, 10.987], [2.0, 9.898, 8.99], [0.0, 5.656, 12.985], [0.0, 7.07, 14.983], [2.0, 8.484, 14.983], [2.0, 9.898, 12.985], [3.999, 11.312, 0.999], [3.999, 1.414, 2.997], [5.999, 2.828, 2.997], [5.999, 4.242, 0.999], [3.999, 11.312, 4.994], [3.999, 1.414, 6.992], [5.999, 2.828, 6.992], [5.999, 4.242, 4.994], [3.999, 11.312, 8.99], [3.999, 1.414, 10.987], [5.999, 2.828, 10.987], [5.999, 4.242, 8.99], [3.999, 11.312, 12.985], [3.999, 1.414, 14.983], [5.999, 2.828, 14.983], [5.999, 4.242, 12.985], [3.999, 5.656, 0.999], [3.999, 7.07, 2.997], [5.999, 8.484, 2.997], [5.999, 9.898, 0.999], [3.999, 5.656, 4.994], [3.999, 7.07, 6.992], [5.999, 8.484, 6.992], [5.999, 9.898, 4.994], [3.999, 5.656, 8.99], [3.999, 7.07, 10.987], [5.999, 8.484, 10.987], [5.999, 9.898, 8.99], [3.999, 5.656, 12.985], [3.999, 7.07, 14.983], [5.999, 8.484, 14.983], [5.999, 9.898, 12.985], [7.995, 11.311, 16.982], [0.002, 1.413, 18.982], [2.0, 2.83, 18.984], [1.999, 4.242, 16.982], [7.996, 11.311, 20.982], [0.002, 1.413, 22.983], [2.0, 2.83, 22.981], [1.999, 4.244, 20.982], [0.001, 5.659, 16.982], [7.998, 7.071, 18.982], [2.001, 8.486, 18.983], [1.999, 9.9, 16.982], [0.002, 5.662, 20.982], [7.998, 7.071, 22.983], [2.001, 8.486, 22.981], [2.0, 9.9, 20.982], [4.002, 11.307, 16.982], [3.997, 1.411, 18.982], [5.997, 2.823, 18.984], [5.999, 4.243, 16.982], [4.003, 11.31, 20.982], [3.997, 1.411, 22.983], [5.997, 2.824, 22.981], [6.001, 4.244, 20.982], [3.998, 5.654, 16.982], [4.001, 7.069, 18.981], [5.998, 8.486, 18.983], [5.999, 9.896, 16.982], [4.001, 5.659, 20.982], [4.001, 7.069, 22.984], [5.998, 8.486, 22.981], [5.999, 9.897, 20.982], [7.995, 11.311, 24.983], [0.002, 1.413, 26.983], [2.0, 2.83, 26.985], [1.999, 4.242, 24.983], [7.996, 11.311, 28.983], [0.002, 1.413, 30.984], [2.0, 2.83, 30.982], [1.999, 4.244, 28.983], [0.001, 5.659, 24.983], [7.998, 7.071, 26.983], [2.001, 8.486, 26.984], [1.999, 9.9, 24.983], [0.002, 5.662, 28.983], [7.998, 7.071, 30.984], [2.001, 8.486, 30.982], [2.0, 9.9, 28.983], [4.002, 11.307, 24.983], [3.997, 1.411, 26.983], [5.997, 2.823, 26.985], [5.999, 4.243, 24.983], [4.003, 11.31, 28.983], [3.997, 1.411, 30.984], [5.997, 2.824, 30.982], [6.001, 4.244, 28.983], [3.998, 5.654, 24.983], [4.001, 7.069, 26.982], [5.998, 8.486, 26.984], [5.999, 9.896, 24.983], [4.001, 5.659, 28.983], [4.001, 7.069, 30.985], [5.998, 8.486, 30.982], [5.999, 9.897, 28.983]]}, "superlattice_after_relaxing": {"cell_A": [[7.999, 0.0, 0.0], [0.0, 11.312, 0.0], [0.0, 0.0, 31.984]], "symbols": ["Ge", "Ge", "Ge", "Ge", "Ge", "Ge", "Ge", "Ge", "Ge", "Ge", "Ge", "Ge", "Ge", "Ge", "Ge", "Ge", "Ge", "Ge", "Ge", "Ge", "Ge", "Ge", "Ge", "Ge", "Ge", "Ge", "Ge", "Ge", "Ge", "Ge", "Ge", "Ge", "Ge", "Ge", "Ge", "Ge", "Ge", "Ge", "Ge", "Ge", "Ge", "Ge", "Ge", "Ge", "Ge", "Ge", "Ge", "Ge", "Ge", "Ge", "Ge", "Ge", "Ge", "Ge", "Ge", "Ge", "Ge", "Ge", "Ge", "Ge", "Ge", "Ge", "Ge", "Ge", "Al", "As", "Al", "As", "Ga", "As", "Al", "As", "Al", "As", "Ga", "As", "Al", "As", "Ga", "As", "Ga", "As", "Ga", "As", "Ga", "As", "Ga", "As", "Al", "As", "Ga", "As", "Ga", "As", "Ga", "As", "Al", "As", "Al", "As", "Ga", "As", "Al", "As", "Al", "As", "Ga", "As", "Al", "As", "Ga", "As", "Ga", "As", "Ga", "As", "Ga", "As", "Ga", "As", "Al", "As", "Ga", "As", "Ga", "As", "Ga", "As"], "positions_A": [[-0.0, 11.336, 1.03], [0.002, 1.507, 2.986], [2.0, 2.925, 2.999], [2.0, 4.265, 0.958], [0.001, 11.392, 4.983], [0.0, 1.494, 6.984], [2.0, 2.908, 6.999], [2.0, 4.321, 5.003], [-0.0, 11.392, 8.982], [-0.0, 1.496, 10.977], [1.999, 2.91, 10.997], [2.0, 4.323, 8.997], [-0.0, 11.409, 12.978], [-0.001, 1.435, 15.021], [1.995, 2.848, 14.938], [2.001, 4.339, 12.991], [0.004, 5.68, 1.036], [-0.001, 7.161, 2.988], [2.0, 8.573, 3.0], [2.001, 9.927, 0.967], [-0.0, 5.735, 4.984], [-0.0, 7.149, 6.984], [2.0, 8.563, 6.998], [2.0, 9.978, 5.001], [-0.0, 5.736, 8.983], [-0.0, 7.15, 10.979], [1.999, 8.565, 10.997], [1.999, 9.978, 8.996], [-0.0, 5.753, 12.981], [-0.001, 7.096, 15.02], [2.0, 8.505, 14.941], [1.997, 9.993, 12.993], [4.0, 11.337, 1.031], [3.997, 1.507, 2.987], [5.999, 2.918, 3.0], [5.999, 4.274, 0.968], [3.999, 11.392, 4.983], [3.999, 1.493, 6.985], [5.999, 2.907, 6.998], [5.999, 4.321, 5.001], [3.999, 11.391, 8.983], [3.999, 1.496, 10.979], [5.999, 2.91, 10.997], [5.999, 4.322, 8.996], [3.999, 11.402, 12.977], [4.0, 1.443, 15.009], [6.003, 2.85, 14.941], [5.998, 4.339, 12.992], [3.995, 5.68, 1.032], [4.001, 7.161, 2.987], [5.999, 8.575, 3.003], [5.998, 9.927, 0.97], [4.0, 5.735, 4.983], [4.0, 7.149, 6.984], [5.999, 8.564, 6.998], [5.999, 9.979, 5.002], [3.999, 5.737, 8.982], [3.999, 7.152, 10.978], [5.999, 8.565, 10.997], [5.999, 9.978, 8.997], [3.999, 5.754, 12.98], [4.0, 7.096, 15.02], [5.998, 8.506, 14.939], [6.001, 9.993, 12.992], [7.997, 11.267, 16.987], [0.003, 1.33, 19.009], [2.002, 2.739, 18.992], [1.999, 4.186, 17.006], [7.997, 11.234, 21.002], [0.003, 1.34, 22.995], [2.0, 2.756, 22.977], [1.999, 4.168, 20.979], [0.001, 5.616, 16.984], [7.998, 6.99, 19.007], [2.003, 8.4, 18.987], [2.005, 9.85, 17.002], [0.003, 5.585, 21.0], [7.998, 6.994, 22.995], [2.001, 8.409, 22.976], [2.001, 9.824, 20.98], [4.001, 11.288, 16.956], [3.996, 1.326, 19.002], [5.996, 2.733, 18.993], [6.0, 4.189, 17.007], [4.003, 11.234, 20.997], [3.996, 1.339, 22.991], [5.997, 2.748, 22.977], [6.002, 4.169, 20.981], [3.998, 5.611, 16.983], [4.0, 6.985, 19.007], [5.996, 8.4, 18.986], [5.993, 9.849, 17.0], [4.002, 5.581, 21.003], [4.0, 6.994, 22.997], [5.997, 8.409, 22.976], [5.999, 9.822, 20.98], [7.995, 11.235, 24.987], [0.002, 1.337, 26.984], [2.0, 2.752, 26.968], [1.998, 4.167, 24.974], [7.995, 11.219, 28.976], [-0.004, 1.366, 30.955], [2.001, 2.787, 30.977], [1.998, 4.164, 28.957], [0.0, 5.582, 24.989], [7.998, 6.994, 26.988], [2.001, 8.409, 26.968], [1.998, 9.825, 24.972], [0.0, 5.574, 28.982], [7.998, 7.026, 30.964], [1.999, 8.461, 31.008], [2.0, 9.813, 28.964], [4.002, 11.23, 24.984], [3.997, 1.336, 26.982], [5.997, 2.746, 26.97], [6.0, 4.168, 24.974], [4.004, 11.219, 28.974], [4.004, 1.365, 30.955], [5.998, 2.805, 31.008], [6.002, 4.159, 28.964], [3.999, 5.575, 24.989], [4.0, 6.992, 26.985], [5.997, 8.408, 26.968], [6.0, 9.822, 24.972], [4.004, 5.572, 28.983], [4.0, 7.028, 30.962], [6.0, 8.461, 31.011], [5.999, 9.809, 28.964]]}, "run_times": ["r²SCAN+rVV10 relaxation of a strained layer in VASP, 2 runs (4 to 32 atoms): 101 to 831 s each on 16 vCPUs (AMD EPYC).", "r²SCAN and HSE06 levels of a strained layer in VASP, 2 runs (4 to 32 atoms): 337 to 943 s each on 16 vCPUs (AMD EPYC).", "r²SCAN levels of a strained layer, without and with spin–orbit coupling, in VASP, 2 runs (4 to 32 atoms): 52 to 649 s each on 16 vCPUs (AMD EPYC).", "r²SCAN relaxation of the superlattice in VASP (128 atoms): 1,877 s on 60 vCPUs (AMD EPYC)."]}